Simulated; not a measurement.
{"property": "hyperfine couplings of a paramagnetic defect, as ESR and ENDOR would see them", "host": "Hf₀.₅Zr₀.₅O₂ in hafnia's polar orthorhombic form, with Hf and Zr in alternate (001) planes", "formula": "HfZrO4", "defect": "W on a site of Hf next to a vacancy of Hf", "symbol": "W_Hf–v_Hf", "charge": -1, "spin_S": "1/2", "method": "Every coupling is calculated by DFT, and not measured, in the plane-wave PAW program VASP 6.6.1 (a patched build), with the tensors as in Szász, Hornos, Marsman and Gali (Phys. Rev. B 88, 075202). Each is under its method's name: the screened hybrid HSE06; DD-PBE0, an unscreened hybrid with a share of 1/ε∞ = 0.205 of exact exchange (with ε∞ from r²SCAN in our DFT code); the meta-GGA r²SCAN; or the GGA PBEsol. With less exact exchange a trapped carrier tends to spread further. The cell has 144 sites, on r²SCAN's lattice from our DFT code, with the Γ point alone, a cutoff of 400 eV and the PAW files Hf_sv, O, W_sv_GW and Zr_sv_GW. The starting structure and the spin came from an earlier search over sites, shapes and spins, in r²SCAN and HSE06 in our DFT code. HSE06 relaxed it at that spin, aiming at forces under 0.05 eV/Å. Each method was then made self-consistent at that one structure and spin, from HSE06's orbitals. The contact term includes VASP's perturbative term for the core's polarisation at O, which VASP finds with a GGA's potential in every method. It leaves out the frozen core's polarisation at Hf, W and Zr. No quadrupole coupling is given for Hf, as the field gradient there depends too much on the PAW file or on spin–orbit coupling. The calculation is scalar-relativistic, with no spin–orbit coupling, and so has no g shift and no orbital term. It has no vibrations either. Nuclear spins, moments and abundances are from EasySpin's table, after Stone (IAEA INDC(NDS)-0658 and 0650).", "lab_check": "For nuclei other than transition-metal guests' own, the method passed its check against 73 measured couplings of 45 centres: HSE06's median error in a coupling's size was 7%, with 65 within 30%. DD-PBE0's was 7%, r²SCAN's 10% and PBEsol's 19%. HSE06's median error in 16 measured quadrupole couplings' sizes was 8%, and 58 of 71 centres had the point group of their source's model. Signs weren't checked, and many of the measured values were read from abstracts or from others' tables. Another 8 measured centres have no finished calculation.", "known_error": "In tests in HSE06 on a few centres, the largest coupling of the atom with the most spin changed by up to 7% in a cell twice as large (5 centres, in SiC, AlN, Si₃N₄ and HfO₂), by up to 3% with a higher cutoff and finer grids (9 centres), and by under 1% when relaxed further (10). In the first two of those tests, weaker couplings changed by up to 11% and 6%. All of those were at the Γ point. For five more centres in smaller cells of InGaZnO₄, In₂O₃ and ZnO, three of them at a mean-value point, the higher cutoff and finer grids changed none by over 4%. In narrower gaps the spin reaches further, and the errors are larger: for Se⁺ in Si, in PBEsol, 512 sites on a mesh changed the nearest Si's coupling by about 20%, and a weaker one by over a factor of two. Each PAW file was tested on a few small radicals or free ions, against all-electron X2C in PySCF in the same functional, with the coupling's operator by our own code. Each isotope below has VASP's error in a for the worst test with s-like spin, and for the worst with pure p or d spin, whose a comes from polarisation alone, where there was such a test. Those errors are percentages of the all-electron HSE06 value, and a positive one lies on the side away from zero. With p or d spin, much of r²SCAN's and PBEsol's difference from HSE06 in a is this error in the core's treatment, so b and the atoms' spins compare the functionals more fairly. The field gradients weren't tested in that way. Quadrupole couplings of B, Zn, Ga, Ge and In may be somewhat off. Searching 61 defects again, with three times the random moves, found a lower state at 7 of their 183 stable charges (4%).", "definitions": "Couplings are for H = S·A·I, with the state's whole spin S, and include the sign of the isotope's magnetic moment. The isotropic part a is the contact term. The axial part b is half of the dipolar principal value of largest size, so an axial tensor has a + 2b along its axis and a − b across it. At g = 2, 28.0 MHz splits a line by 1 mT. Vzz is the electric field gradient's principal value of largest size, and η is |Vxx − Vyy|/|Vzz|. In the methods other than HSE06, b and Vzz are from the principal values whose axes lie nearest to HSE06's. An atom's spin is the net spin, in electrons, of all the space that is nearer to it than to any other atom, so a vacancy's is shared among its neighbours. The parts by angular momentum are those within its PAW sphere, which misses much of a diffuse orbital and can take in some of a neighbour's. Places are in Å from the defect's middle. They and the axes are in the Cartesian frame of the primitive cell below. A small v is a vacancy.", "notes": ["In the search this charge was never the lowest, at any Fermi level in the gap, so it would be seen only out of equilibrium, as after light or irradiation.", "No a is given in r²SCAN for W. In the other methods it may be well off too, through the PAW file. ", "A small a of Zr is rough, and wasn't used in finding the point group. The couplings were calculated with VASP's fine grid doubled. "], "structure_in_HSE06": {"in_words": "One W lies on a 7-fold site of Hf, with 7 O at 1.74 to 2.30 Å. A 7-fold site of Hf is empty, 3.78 Å from the W.", "atoms_as_element_x_y_z_spin": ["W 1.33 -1.34 0.00 0.00", "O 0.58 0.02 -0.78 0.00", "O 1.77 -0.40 1.61 0.00", "O 2.21 -2.60 -1.20 0.00", "O 0.05 -2.29 1.15 0.00", "O 3.07 -0.45 -0.60 0.00", "O 2.58 -2.71 1.23 0.00", "O -2.21 -0.61 -0.68 0.83", "O -2.87 2.38 1.34 0.00", "O -0.29 -2.37 -1.28 0.00", "O -0.07 2.79 -1.37 0.00", "O -0.02 2.81 1.37 0.00", "O -3.05 2.46 -1.38 0.00", "O -0.78 0.34 2.21 0.00"]}, "spin_on_all_atoms_by_element": {"HSE06": {"Hf": -0.01, "O": 1.02, "W": 0.0, "Zr": -0.01}, "DD-PBE0": {"Hf": -0.01, "O": 1.02, "W": 0.0, "Zr": -0.01}, "r²SCAN": {"Hf": -0.01, "O": 1.02, "W": 0.0, "Zr": -0.01}, "PBEsol": {"Hf": -0.01, "O": 1.02, "W": 0.0, "Zr": 0.0}}, "isotopes": {"¹⁸³W": {"I": "1/2", "γ/2π_MHz/T": 1.796, "natural_abundance_percent": 14.31, "tests_on_radicals": {"with pure d spin": {"all_electron_a_in_HSE06_MHz": -355, "VASP's_error_percent": {"HSE06": 28, "r²SCAN": 46, "PBEsol": 16}}}}, "¹⁷O": {"I": "5/2", "γ/2π_MHz/T": -5.774, "Q_barn": -0.0256, "natural_abundance_percent": 0.038, "tests_on_radicals": {"with s-like spin": {"all_electron_a_in_HSE06_MHz": -275, "VASP's_error_percent": {"HSE06": 3, "r²SCAN": 15, "PBEsol": 6}}, "with pure p spin": {"all_electron_a_in_HSE06_MHz": -58.8, "VASP's_error_percent": {"HSE06": 5, "r²SCAN": 69, "PBEsol": 19}}, "VASP's_error_in_b_in_HSE06_percent": 2}}, "¹⁷⁷Hf": {"I": "7/2", "γ/2π_MHz/T": 1.728, "Q_barn": 3.37, "natural_abundance_percent": 18.6, "tests_on_radicals": {"with pure d spin": "none", "with s-like spin": {"all_electron_a_in_HSE06_MHz": 511, "VASP's_error_percent": {"HSE06": 10, "r²SCAN": 10, "PBEsol": 12}}, "VASP's_error_in_b_in_HSE06_percent": -7}}, "⁹¹Zr": {"I": "5/2", "γ/2π_MHz/T": -3.975, "Q_barn": -0.176, "natural_abundance_percent": 11.22, "tests_on_radicals": {"with pure d spin": {"all_electron_a_in_HSE06_MHz": 241, "VASP's_error_percent": {"HSE06": 16, "r²SCAN": 58}}, "with s-like spin": {"all_electron_a_in_HSE06_MHz": -255, "VASP's_error_percent": {"HSE06": -12, "r²SCAN": -9, "PBEsol": -10}}, "VASP's_error_in_b_in_HSE06_percent": 0}}}, "about_the_shells": "No symmetry was imposed on the runs. The approximate point group has those of the crystal's operations that keep the nearby atoms within 0.07 Å (0.2 Å in a flexible network, if its bonds match), and the main spins and their couplings within 15%, in HSE06 or on a mesh if one was run. Spins and tensors are averaged over it, since the supercell and its k-point often have less symmetry than the defect. Where they split like nuclei by more than that, the group found is too low. A shell is the nuclei of one element that lie about as far from the defect's middle and whose principal values match within about 5% of the largest, by symmetry or by chance. Its values are their mean, and its place, neighbours and axis are those of one of them. Only the defect's own atoms, those with the most spin and the most strongly coupled are given, and none that lies nearly as close to the defect's image in the next cell. The values are for one frozen structure, whose spin can be gathered on fewer atoms than ESR finds. A real centre that hops or tunnels between like distortions shows their average, and one on another of the host's sites may differ.", "approximate_point_group": "C1", "shells": [{"nucleus": "¹⁸³W", "count": 1, "role": "the defect's own", "place_Å": "1.33 -1.34 0.00", "from_the_nearest_atom_with_the_most_spin_Å": 3.67, "neighbours": "7 O at 1.74 to 2.30 Å", "spin_on_each_atom": {"HSE06": -0.001, "DD-PBE0": -0.001, "r²SCAN": -0.001, "PBEsol": -0.001}, "spin_in_its_sphere_in_HSE06": {"d": -0.001}, "isotropic_a_MHz": {"HSE06": 0.06, "DD-PBE0": 0.07, "PBEsol": -0.34}, "axial_b_MHz": {"HSE06": -0.05, "DD-PBE0": -0.05, "r²SCAN": -0.05, "PBEsol": -0.06}, "principal_values_in_HSE06_MHz": [0.13, 0.09, -0.03]}, {"nucleus": "¹⁷O", "count": 1, "role": "the one with the most spin in HSE06", "place_Å": "-2.21 -0.61 -0.68", "neighbours": "1 Hf at 2.12 Å, 1 Zr at 2.15 Å and 1 O at 2.23 Å", "spin_on_each_atom": {"HSE06": 0.834, "DD-PBE0": 0.82, "r²SCAN": 0.797, "PBEsol": 0.709}, "spin_in_its_sphere_in_HSE06": {"s": 0.012, "p": 0.678}, "isotropic_a_MHz": {"HSE06": -46.1, "DD-PBE0": -41.9, "r²SCAN": -94.0, "PBEsol": -25.7}, "core's_part_of_a_in_HSE06_MHz": 108, "axial_b_MHz": {"HSE06": -125, "DD-PBE0": -124, "r²SCAN": -121, "PBEsol": -105}, "principal_values_in_HSE06_MHz": [-297, 80.0, 78.3], "axis_of_b_in_HSE06": "0.11 0.98 0.14", "quadrupole_coupling_eQVzz/h_MHz": {"HSE06": -14.0, "DD-PBE0": -13.7, "r²SCAN": -13.2, "PBEsol": -11.2}, "η_in_HSE06": 0.28}, {"nucleus": "¹⁷O", "count": 1, "place_Å": "-2.92 -2.65 -1.25", "from_the_nearest_atom_with_the_most_spin_Å": 2.23, "neighbours": "2 Zr at 2.15 to 2.28 Å, 2 Hf at 2.17 to 2.25 Å and 1 O at 2.23 Å", "spin_on_each_atom": {"HSE06": 0.149, "DD-PBE0": 0.157, "r²SCAN": 0.165, "PBEsol": 0.196}, "spin_in_its_sphere_in_HSE06": {"s": 0.007, "p": 0.13}, "isotropic_a_MHz": {"HSE06": -46.9, "DD-PBE0": -45.0, "r²SCAN": -52.3, "PBEsol": -35.0}, "core's_part_of_a_in_HSE06_MHz": 21.5, "axial_b_MHz": {"HSE06": -25.7, "DD-PBE0": -26.8, "r²SCAN": -28.1, "PBEsol": -31.7}, "principal_values_in_HSE06_MHz": [-98.3, -21.3, -21.1], "axis_of_b_in_HSE06": "0.36 0.91 0.22", "quadrupole_coupling_eQVzz/h_MHz": {"HSE06": -1.89, "DD-PBE0": -2.05, "r²SCAN": -2.18, "PBEsol": -2.74}, "η_in_HSE06": 0.77}, {"nucleus": "¹⁷⁷Hf", "count": 1, "place_Å": "-4.04 -1.35 0.08", "from_the_nearest_atom_with_the_most_spin_Å": 2.12, "neighbours": "7 O at 2.02 to 2.26 Å", "spin_on_each_atom": {"HSE06": -0.012, "DD-PBE0": -0.012, "r²SCAN": -0.013, "PBEsol": -0.011}, "spin_in_its_sphere_in_HSE06": {"s": -0.001, "d": -0.012}, "isotropic_a_MHz": {"HSE06": -21.3, "DD-PBE0": -20.7, "r²SCAN": -21.0, "PBEsol": -18.9}, "axial_b_MHz": {"HSE06": 0.8, "DD-PBE0": 0.84, "r²SCAN": 0.82, "PBEsol": 1.2}, "principal_values_in_HSE06_MHz": [-22.4, -21.7, -19.7], "axis_of_b_in_HSE06": "0.84 0.53 0.11"}, {"nucleus": "⁹¹Zr", "count": 1, "place_Å": "-4.30 -3.71 -2.51", "from_the_nearest_atom_with_the_most_spin_Å": 4.17, "neighbours": "7 O at 2.03 to 2.30 Å", "spin_on_each_atom": {"HSE06": 0.006, "DD-PBE0": 0.007, "r²SCAN": 0.007, "PBEsol": 0.009}, "spin_in_its_sphere_in_HSE06": {"s": 0.002, "p": 0.001, "d": 0.003}, "isotropic_a_MHz": {"HSE06": -15.0, "DD-PBE0": -15.6, "r²SCAN": -15.6, "PBEsol": -17.0}, "axial_b_MHz": {"HSE06": -2.79, "DD-PBE0": -2.98, "r²SCAN": -3.2, "PBEsol": -4.08}, "principal_values_in_HSE06_MHz": [-20.6, -12.3, -12.1], "axis_of_b_in_HSE06": "0.75 0.29 0.59", "quadrupole_coupling_eQVzz/h_MHz": {"HSE06": 22.6, "DD-PBE0": 22.6, "r²SCAN": 22.3, "PBEsol": 23.1}, "η_in_HSE06": 0.06}, {"nucleus": "⁹¹Zr", "count": 1, "place_Å": "-1.63 -1.35 -2.61", "from_the_nearest_atom_with_the_most_spin_Å": 2.15, "neighbours": "7 O at 2.01 to 2.28 Å", "spin_on_each_atom": {"HSE06": -0.011, "DD-PBE0": -0.01, "r²SCAN": -0.011, "PBEsol": -0.009}, "spin_in_its_sphere_in_HSE06": {"s": -0.003, "d": -0.008}, "isotropic_a_MHz": {"HSE06": 11.5, "DD-PBE0": 11.4, "r²SCAN": 10.8, "PBEsol": 10.9}, "axial_b_MHz": {"HSE06": -1.1, "DD-PBE0": -1.1, "r²SCAN": -1.06, "PBEsol": -1.15}, "principal_values_in_HSE06_MHz": [13.1, 12.1, 9.31], "axis_of_b_in_HSE06": "-0.16 0.47 0.87", "quadrupole_coupling_eQVzz/h_MHz": {"HSE06": -18.1, "DD-PBE0": -17.7, "r²SCAN": -16.9, "PBEsol": -14.7}, "η_in_HSE06": 0.67}, {"nucleus": "¹⁷⁷Hf", "count": 1, "place_Å": "-1.35 -3.69 0.00", "from_the_nearest_atom_with_the_most_spin_Å": 3.26, "neighbours": "7 O at 2.02 to 2.29 Å", "spin_on_each_atom": {"HSE06": -0.002, "DD-PBE0": -0.002, "r²SCAN": -0.002, "PBEsol": -0.002}, "spin_in_its_sphere_in_HSE06": {"d": -0.002}, "isotropic_a_MHz": {"HSE06": -2.7, "DD-PBE0": -2.73, "r²SCAN": -3.08, "PBEsol": -3.33}, "axial_b_MHz": {"HSE06": -0.12, "DD-PBE0": -0.12, "r²SCAN": -0.15, "PBEsol": -0.15}, "principal_values_in_HSE06_MHz": [-2.95, -2.64, -2.51], "axis_of_b_in_HSE06": "0.66 -0.16 0.73"}], "agreement_between_methods": {"about": "Each is against HSE06. The overlap is 1 − Σ|s − s′|/Σ(|s| + |s′|) over all atoms, and is 1 where their spins are the same. The counts and the mean are over the shells above that have a principal value of 5 MHz or more in HSE06, and the mean is of the changes' sizes, in the principal value whose axis lies nearest to that of HSE06's largest. DD-PBE0 has nearly HSE06's share of exact exchange in this host, so their agreement is little test.", "DD-PBE0": {"overlap_of_the_atoms'_spins": 0.99, "shells_with_the_same_sign_of_a": "5 of 5", "same_strongest_shell": true, "mean_change_in_the_largest_principal_value_percent": 2}, "r²SCAN": {"overlap_of_the_atoms'_spins": 0.96, "shells_with_the_same_sign_of_a": "5 of 5", "same_strongest_shell": true, "mean_change_in_the_largest_principal_value_percent": 7}, "PBEsol": {"overlap_of_the_atoms'_spins": 0.88, "shells_with_the_same_sign_of_a": "5 of 5", "same_strongest_shell": true, "mean_change_in_the_largest_principal_value_percent": 11}}, "host_crystal": {"space_group": "Pc", "primitive_cell_Å": ["0.0000 5.0511 0.0000", "-0.0077 0.0000 5.0781", "5.2654 0.0000 -0.0080"], "supercell_matrix": [[-2, 1, -1], [1, -2, -1], [-1, -2, 1]], "nearest_image_Å": 12.5}, "run_times": ["a rough start in PBEsol or PBEsol+U, an HSE06 relaxation, and the couplings in HSE06 and then in the three other methods, in VASP (143 atoms): 12,740 s on 16 vCPUs (AMD EPYC)."]}